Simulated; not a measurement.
{"formula": "LaCu3Te3", "space_group": "R-3", "property": "infrared spectrum", "method": {"name": "r²SCAN+rVV10, from the harmonic vibrations at Γ and the Born charges, with the response to a field in r²SCAN", "program": "dft", "known_error": "In our tests of r²SCAN on 200 measured infrared and Raman lines of 41 crystals, half of the frequencies were within 1.6% and nine in ten within 7%, soft ones worst, but no intensity was compared with a measurement."}, "notes": ["By symmetry, the optical modes are 7Ag + 7Eg, seen in Raman spectra alone; and 6Au + 6Eu, seen in infrared spectra alone.", "Only a few kinds of bond are examined in naming a mode's motion, so it may also stretch others.", "The lines are at their harmonic, transverse frequencies. Stability away from Γ wasn't calculated. Intensities are areas, averaged over directions and for a mole of the formula as it's written. A relative one has the largest as 100, and is null where symmetry forbids the line. Brackets give the direction of the field that is absorbed. Only the main shares of the kinetic energy are given.", "The values leave out spin–orbit coupling.", "The remaining notes are on the crystal's structure and ground state.", "r²SCAN+rVV10 puts Cu's and Ag's filled d levels too high, so such a compound's gap is typically 0.6 to 1.1 eV too narrow, and can close.", "With spin–orbit coupling a gap in r²SCAN+rVV10 is usually too narrow, so it needn't be nearer the real one than the gap without."], "values": {"infrared_active_lines": 12, "strongest_line_cm-1": 134, "its_intensity_km_per_mol": 367, "total_intensity_km_per_mol": 928, "highest_polar_longitudinal_frequency_cm-1": 183, "lines": [{"frequency_cm-1": 21, "symmetry": "Eg", "relative_intensity": null, "raman_active": true, "kinetic_energy": "Te 54%, Cu 45%"}, {"frequency_cm-1": 50, "symmetry": "Eu (⊥ c)", "relative_intensity": 6, "raman_active": false, "kinetic_energy": "Cu 53%, Te 39%"}, {"frequency_cm-1": 54, "symmetry": "Ag", "relative_intensity": null, "raman_active": true, "kinetic_energy": "Cu 68%, Te 21%"}, {"frequency_cm-1": 55, "symmetry": "Eg", "relative_intensity": null, "raman_active": true, "kinetic_energy": "Cu 53%, Te 39%"}, {"frequency_cm-1": 66, "symmetry": "Au (∥ c)", "relative_intensity": 1, "raman_active": false, "kinetic_energy": "Te 52%, Cu 43%"}, {"frequency_cm-1": 69, "symmetry": "Ag", "relative_intensity": null, "raman_active": true, "kinetic_energy": "Te 43%, Cu 38%, La 19%"}, {"frequency_cm-1": 76, "symmetry": "Au (∥ c)", "relative_intensity": 0, "raman_active": false, "kinetic_energy": "Cu 83%, Te 17%"}, {"frequency_cm-1": 92, "symmetry": "Eg", "relative_intensity": null, "raman_active": true, "kinetic_energy": "Cu 64%, Te 22%"}, {"frequency_cm-1": 93, "symmetry": "Eu (⊥ c)", "relative_intensity": 1, "raman_active": false, "kinetic_energy": "Cu 58%, La 36%"}, {"frequency_cm-1": 94, "symmetry": "Ag", "relative_intensity": null, "raman_active": true, "kinetic_energy": "Cu 49%, La 30%, Te 21%"}, {"frequency_cm-1": 96, "symmetry": "Ag", "relative_intensity": null, "raman_active": true, "kinetic_energy": "Cu 62%, La 29%"}, {"frequency_cm-1": 103, "symmetry": "Eg", "relative_intensity": null, "raman_active": true, "kinetic_energy": "La 41%, Cu 32%, Te 27%"}, {"frequency_cm-1": 104, "symmetry": "Eu (⊥ c)", "relative_intensity": 16, "raman_active": false, "kinetic_energy": "Cu 65%, Te 23%"}, {"frequency_cm-1": 125, "symmetry": "Au (∥ c)", "relative_intensity": 0, "raman_active": false, "kinetic_energy": "Cu 60%, La 22%, Te 19%", "motion": "stretches Cu–Te"}, {"frequency_cm-1": 134, "symmetry": "Au (∥ c)", "relative_intensity": 100, "raman_active": false, "kinetic_energy": "La 46%, Te 40%"}, {"frequency_cm-1": 139, "symmetry": "Eu (⊥ c)", "relative_intensity": 26, "raman_active": false, "kinetic_energy": "Te 64%, Cu 26%", "motion": "stretches Cu–Te"}, {"frequency_cm-1": 145, "symmetry": "Eg", "relative_intensity": null, "raman_active": true, "kinetic_energy": "Te 61%, Cu 35%", "motion": "stretches Cu–Te"}, {"frequency_cm-1": 146, "symmetry": "Eu (⊥ c)", "relative_intensity": 34, "raman_active": false, "kinetic_energy": "Te 75%"}, {"frequency_cm-1": 150, "symmetry": "Ag", "relative_intensity": null, "raman_active": true, "kinetic_energy": "Te 77%, Cu 23%", "motion": "stretches Cu–Te"}, {"frequency_cm-1": 155, "symmetry": "Ag", "relative_intensity": null, "raman_active": true, "kinetic_energy": "Te 76%", "motion": "stretches Cu–Te"}, {"frequency_cm-1": 158, "symmetry": "Au (∥ c)", "relative_intensity": 1, "raman_active": false, "kinetic_energy": "Te 70%, Cu 29%", "motion": "stretches Cu–Te"}, {"frequency_cm-1": 159, "symmetry": "Eg", "relative_intensity": null, "raman_active": true, "kinetic_energy": "Te 59%, La 33%"}, {"frequency_cm-1": 163, "symmetry": "Eu (⊥ c)", "relative_intensity": 54, "raman_active": false, "kinetic_energy": "Cu 58%, Te 38%", "motion": "stretches Cu–Te"}, {"frequency_cm-1": 166, "symmetry": "Eg", "relative_intensity": null, "raman_active": true, "kinetic_energy": "Cu 63%, Te 37%", "motion": "stretches Cu–Te"}, {"frequency_cm-1": 172, "symmetry": "Ag", "relative_intensity": null, "raman_active": true, "kinetic_energy": "Te 53%, Cu 47%", "motion": "stretches Cu–Te"}, {"frequency_cm-1": 177, "symmetry": "Au (∥ c)", "relative_intensity": 11, "raman_active": false, "kinetic_energy": "Te 48%, Cu 45%", "motion": "stretches Cu–Te"}]}, "structure": {"cell": {"a": 7.476, "c": 21.628}, "sites": [["La", "6c", 0, 0, 0.166], ["Cu", "18f", 0.0087, 0.3623, 0.6241], ["Te", "18f", 0.0025, 0.3155, 0.4128]], "relaxed_in": "r²SCAN+rVV10", "starting_structure": "a calculated one from the Alexandria database"}, "ground_state": {"method": "r²SCAN+rVV10", "program": "dft", "energy_above_hull_meV_per_atom": 74, "magnetic_order": "none"}, "notes_on_the_results": {"notes": ["The Born charges, as means over directions and each element's atoms, are 4.52 for La, 0.78 for Cu and −2.29 for Te. A line's dipole needn't follow from the mean Born charges, since their principal values run from 3.92 to 5.72 for La and from −2.90 to −1.31 for Te."]}, "run_times": {"this_property": ["r²SCAN+rVV10 finite-difference Γ-point phonons with their ground state (14 atoms, 81 k-points): 3.6 min on 16 vCPUs (Intel Xeon).", "r²SCAN DFPT permittivity and Born charges with their ground state (14 atoms, 81 k-points, 576-point k-mesh for the density and further k-points of its own for the field's response): 3.7 min on 16 vCPUs (Intel Xeon).", "Together these used 2.0 vCPU-hours."]}}